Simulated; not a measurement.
{"formula": "La2CuPtO6", "space_group": "P2_1/c", "property": "band gap", "method": {"name": "HSE06, without phonons or spin–orbit coupling", "program": "dft", "known_error": "In our tests on nine magnetic oxides of copper, HSE06's gap was always wider than the measured one, by 1.4 eV on average."}, "notes": ["The least direct gap is taken within one spin.", "HSE06 with spin–orbit coupling isn't set up here for magnets.", "Spin–orbit coupling, which is left out, may change this gap.", "Coordinates of k are in the reciprocal axes of the conventional cell.", "The remaining notes are on the crystal's structure and ground state.", "r²SCAN binds monovalent Cu in oxides too weakly against divalent Cu and the metal, by about 0.1 eV for each Cu atom in our test against measurement. So it makes Cu₂O unstable against CuO and Cu, though the real one is stable.", "r²SCAN can choose the wrong magnetic order, or give one to a crystal that really has none."], "values": {"band_gap_eV": 2.19, "gap_type": "indirect, but nearly direct", "valence_top_at": "zone-boundary point k = (0.5, 0.5, −0.5)", "conduction_bottom_at": "Γ", "least_direct_gap_eV": 2.21, "least_direct_gap_at": "zone-boundary point k = (0.5, 0.5, −0.5)", "band_gap_with_spin_orbit_eV": null, "sizes_of_the_largest_moments_within_atomic_spheres_μB": {"Cu": 0.75}}, "structure": {"cell": {"a": 5.624, "b": 5.861, "c": 9.457, "beta": 125.99}, "sites": [["La", "4e", 0.2634, 0.0595, 0.7499], ["Cu", "2a", 0, 0, 0], ["Pt", "2d", 0.5, 0, 0.5], ["O", "4e", 0.1533, 0.0263, 0.2449], ["O", "4e", 0.2514, 0.6966, 0.0449], ["O", "4e", 0.3532, 0.2108, 0.046]], "relaxed_in": "r²SCAN", "starting_structure": "a calculated one from the Alexandria database"}, "ground_state": {"method": "r²SCAN", "program": "dft", "energy_above_hull_meV_per_atom": 8, "band_gap_eV": 0.37, "band_gap_with_spin_orbit_eV": 0.39, "magnetic_order": "ferromagnetic"}, "notes_on_the_results": {"notes": ["Both edges belong to the minority spin.", "The remaining notes are on the crystal's structure and ground state.", "The crystal lies 8 meV per atom above another structure of this formula, one built by analogy with a form of La₂CuSnO₆, in space group P2_1/m."]}, "run_times": {"this_property": ["HSE06 single point with band energies (20 atoms, 36 k-points, bands at 8 k-points, spin-polarised): 63 s on 16 vCPUs (AMD EPYC)."]}}